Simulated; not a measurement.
{"formula": "Ti2MoMn", "space_group": "P4/mmm", "property": "orbital make-up of the electronic states", "method": {"name": "r²SCAN, with Löwdin's projections of the states", "program": "our DFT code", "known_error": "In our tests on 61 crystals, our DFT code and VASP agreed within 0.05 eV on a centre and 1 point on a share nine times in ten, but another choice of orbitals often changes a share by 10 to 60% of itself, and typically moves a centre by 0.1 eV, or by 0.3 for an early metal's d and 0.7 for a metal's p."}, "notes": ["Our DFT code projects the states on free atoms' orbitals, made orthogonal by Löwdin's method, and our own script averages over energy, so counts and shares are approximate.", "A shell's centre is the mean energy of the middle 80% of its filled states, over all its element's atoms, and its marks are the means around their 10% and 90% points. Its count includes its share of the bonds, so a formally empty shell has one too.", "Energies are from the Fermi level, and states are counted down to −12 eV, or −17 for Ti 3d and Mo 4d. A shell may have gaps between its marks, so its centre is a mean and needn't be a level. Weight in a distant band can pull a mark far out, and the centre too.", "Densities of states are of both spins, and are converged to about 5%, except beside narrow peaks and in dips. Those at the Fermi level are averaged over about 0.1 eV, so beside a steep edge they take in its tail.", "The rest of the states lies in shells that aren't named, such as most elements' outer s, or in no orbital, as between the atoms. Most metals' empty p shells aren't projected on, so their neighbours' counts and shares take in part of that weight.", "The remaining notes are on the crystal's structure and ground state.", "r²SCAN can give a metal moments that are too large, or that the real one lacks, and can choose the wrong order."], "structure": {"cell": {"a": 3.185, "c": 6.178}, "sites": [["Ti", "2g", 0, 0, 0.2414], ["Mo", "1c", 0.5, 0.5, 0], ["Mn", "1d", 0.5, 0.5, 0.5]], "relaxed_in": "r²SCAN", "starting_structure": "a calculated one from the Alexandria database"}, "values": {"filled_shells": {"Ti 3d": {"electrons_per_atom": 2.9, "centre_eV": -1.55, "lower_mark_eV": -3.3, "upper_mark_eV": -0.3}, "Mo 4d": {"electrons_per_atom": 5.6, "centre_eV": -1.79, "lower_mark_eV": -3.4, "upper_mark_eV": -0.5}, "Mn 3d": {"electrons_per_atom": 5.6, "centre_eV": -2.67, "lower_mark_eV": -3.6, "upper_mark_eV": -0.8}}, "states_at_the_fermi_level_per_eV_per_atom": 1.24, "mean_states_per_eV_per_atom_in_ranges_from_the_fermi_level": {"−1.5 to 0 eV": 1.25, "−0.3 to 0 eV": 1.08, "0 to 0.3 eV": 1.15, "0 to 1.5 eV": 0.87}, "shares_at_the_fermi_level_percent": {"Ti 3d": 45, "Mn 3d": 22, "Mo 4d": 18, "the rest": 15}, "states_at_the_fermi_level_per_eV_per_atom_of_its_element": {"Ti 3d": 1.11, "Mo 4d": 0.9, "Mn 3d": 1.07}}, "ground_state": {"method": "r²SCAN", "program": "our DFT code", "energy_above_hull_meV_per_atom": 28, "magnetic_order": "antiferromagnetic"}, "notes_on_the_results": {"notes": ["Within 1.5 eV of the Fermi level the density of states, per eV and atom and averaged over about 0.1 eV, is highest (1.86) at −1.15 eV. It stays above half of that from −1.43 to +0.33 eV. Within 1.5 eV of the Fermi level it is lowest (0.62) at +1.40 eV.", "The remaining notes are on the crystal's structure and ground state.", "Another structure of this formula, one built by analogy with a form of Ti₂MoNi, in space group Fm-3m, lies 23 meV per atom below the crystal."]}, "run_times": {"this_property": ["Our DFT code, r²SCAN single point with density of states (8 atoms, 363 k-points, 2,646-point k-mesh for the density of states, spin-polarised): 18 s on 16 vCPUs (AMD EPYC)."]}}